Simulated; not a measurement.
{"formula": "Sr4FeSnO8", "space_group": "P4/mmm", "property": "band gap", "method": {"name": "HSE06, without phonons or spin–orbit coupling", "program": "dft", "known_error": "In our tests HSE06 and r²SCAN disagreed on which magnets are half-metals, as on Co₂MnSi and Co₂FeSi, and we have no test of one spin's gap against measurement."}, "notes": ["HSE06 exaggerates a metal's splitting of the spins, and can make a half-metal of one that really has no such gap, or no moments.", "The calculation keeps the crystal's symmetry, so it could miss a gap that needs orbitals or charges to order, or atoms to pair.", "The remaining notes are on the crystal's structure and ground state.", "r²SCAN+U can choose the wrong magnetic order, or give one to a crystal that really has none."], "caution": "The crystal's structure or ground state is in some doubt; see the notes after the results.", "values": {"band_gap_eV": 0.0, "gap_of_one_spin_eV": 2.49, "sizes_of_the_largest_moments_within_atomic_spheres_μB": {"Fe": 3.52}}, "structure": {"cell": {"a": 3.973, "c": 12.486}, "sites": [["Sr", "2g", 0, 0, 0.3483], ["Sr", "2h", 0.5, 0.5, 0.1374], ["Fe", "1a", 0, 0, 0], ["Sn", "1d", 0.5, 0.5, 0.5], ["O", "2e", 0, 0.5, 0.5], ["O", "2f", 0, 0.5, 0], ["O", "2g", 0, 0, 0.153], ["O", "2h", 0.5, 0.5, 0.3332]], "relaxed_in": "r²SCAN+U (U = 2.5 eV on Fe)", "starting_structure": "a calculated one, made by putting other elements into a structure from the Materials Project or the Crystallography Open Database and relaxing it with the learned potential PET-OMat"}, "ground_state": {"method": "r²SCAN+U", "program": "dft", "energy_above_hull_meV_per_atom": 17, "band_gap_eV": 0.0, "band_gap_with_spin_orbit_eV": 0.0, "magnetic_order": "ferromagnetic", "kind_of_order_is_decided_in_this_method": false}, "notes_on_the_results": {"notes": ["It is a half-metal in HSE06: the minority spin has a gap of 2.49 eV, with the Fermi level about 1.5 eV above the gap's lower edge.", "In r²SCAN+U it is a half-metal too.", "The remaining notes are on the crystal's structure and ground state.", "The magnetic order is undecided, since the lowest states are too close to rank with confidence.", "The Fe ions lie on a symmetry axis and, by a rough count from the net moment, may have their d level partly filled, and no run started from a Jahn–Teller distortion that alternates from ion to ion. So r²SCAN+U could have missed a gap that needs such a distortion, or an order of the orbitals or charges.", "The crystal comes out as a metal with its U, which suits insulators: a U favours moments, and an order of charges or orbitals that would open a gap can be missed."]}, "run_times": {"this_property": ["HSE06 single point with band energies (14 atoms, 147 k-points, bands at 4 k-points, spin-polarised): 67 s on 16 vCPUs (AMD EPYC).", "HSE06 single point with band energies (14 atoms, 147 k-points, bands at 4 k-points, spin-polarised): 45 s on 32 vCPUs (AMD EPYC).", "PBEsol+U single point, 2 runs (14 atoms, 16 k-points, spin-polarised): 7 to 8 s each on 4 vCPUs (AMD EPYC).", "PBEsol+U search for the lowest filling of the orbitals (14 atoms, 16 k-points, spin-polarised, light settings): 44 s on 4 vCPUs (AMD EPYC).", "Together these used 46 vCPU-minutes."]}}